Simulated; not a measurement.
{"series": "The resistivity of Ag in place of an atom in conductors for wiring", "what_changes": "the conductor, and the site in a compound", "about": "These values are gathered from the members' own records, and the series may have further members that aren't given here. A pair of members is compared in the methods that have both. The methods disagree on it if two put it in opposite orders, each by more than any stated margin, and it's otherwise too close to tell if one is within that margin. Signs are counted likewise. A percentage is null where the mean size is within the margin. Agreement between methods doesn't show that they're right.", "quantities": [{"quantity": "the added resistivity in the dilute limit, in µΩ·cm per at.%, as a mean over directions", "methods_and_checks": ["The cold residual resistivity of a lone relaxed defect, by plane-wave PAW DFT, with no spin–orbit coupling. This method passed its lab check on elemental metals. The main method differed from the measured residual resistivities of 67 solutes and vacancies, in 12 elemental metals, by 30% on average, where our limit for passing is 35%. The 6 vacancies were off by a factor of 1.6 on average (5 too high), and the 12 solutes in cobalt by a factor of 1.6 on average (11 too low). The worst was a magnetic solute, too low by a factor of 4.9 in r²SCAN, but within a quarter in three other functionals. The main method differed from 6 less certain values, among them Ru's only two, by a factor of 2.3 on average. We found no measurement for Rh, Ir or a compound."], "members": [{"member": "Cu: Ag on the Cu site", "r²SCAN": 0.101, "PBEsol": 0.104, "RPBE": 0.096, "LAK": 0.11}, {"member": "Al3Sc: Ag on the Al site", "r²SCAN": 5.89, "PBEsol": 5.68, "RPBE": 5.46, "LAK": 6.05}, {"member": "Al3Sc: Ag on the Sc site", "r²SCAN": 19.9, "PBEsol": 20.9, "RPBE": 19.7, "LAK": 18.7}, {"member": "CoSi2: Ag on the Co site", "r²SCAN": 5.59, "PBEsol": 4.86, "RPBE": 5.43, "LAK": 6.79}, {"member": "CoSi2: Ag on the Si site", "r²SCAN": 19.2, "PBEsol": 18.2, "RPBE": 18.5, "LAK": 20.1}, {"member": "CuAl2: Ag on the Al site", "r²SCAN": 4.07, "PBEsol": 3.67, "RPBE": 3.46, "LAK": 4.25}, {"member": "CuAl2: Ag on the Cu site", "r²SCAN": 0.623, "PBEsol": 0.556, "RPBE": 0.532, "LAK": 0.653}, {"member": "Ir: Ag on the Ir site", "note": "Its r²SCAN energy of formation is about 0.3 eV higher than in the small cell, and so may not have converged.", "r²SCAN": 3.33, "PBEsol": 3.21, "RPBE": 3.31, "LAK": 3.57}, {"member": "Mo: Ag on the Mo site", "r²SCAN": 6.1, "PBEsol": 6.0, "RPBE": 6.08, "LAK": 6.26}, {"member": "NiAl: Ag on the Al site", "r²SCAN": 2.34, "PBEsol": 2.29, "RPBE": 2.24, "LAK": 2.42}, {"member": "NiAl: Ag on the Ni site", "note": "The small cell's value is 31% lower, so the large one's may not have converged.", "r²SCAN": 0.764, "PBEsol": 0.639, "RPBE": 0.707, "LAK": 1.0}, {"member": "NiSi: Ag on the Ni site", "r²SCAN": 1.79, "PBEsol": 1.59, "RPBE": 1.71, "LAK": 2.12}, {"member": "NiSi: Ag on the Si site", "r²SCAN": 8.62, "PBEsol": 8.18, "RPBE": 8.4, "LAK": 9.08}, {"member": "Rh: Ag on the Rh site", "r²SCAN": 2.22, "PBEsol": 2.17, "RPBE": 2.25, "LAK": 2.31}, {"member": "Ru: Ag on the Ru site", "r²SCAN": 4.64, "PBEsol": 4.59, "RPBE": 4.72, "LAK": 4.85}, {"member": "RuAl: Ag on the Al site", "note": "In r²SCAN it lies 1.1 eV above two separate defects, Ag on the Ru site and Ru on the Al site, so it's probably only metastable against parting into those.", "r²SCAN": 6.98, "PBEsol": 6.89, "RPBE": 6.93, "LAK": 7.13}, {"member": "RuAl: Ag on the Ru site", "r²SCAN": 3.51, "PBEsol": 3.42, "RPBE": 3.62, "LAK": 3.85}, {"member": "Ta: Ag on the Ta site", "r²SCAN": 4.15, "PBEsol": 3.91, "RPBE": 4.17, "LAK": 4.91}, {"member": "TiSi2: Ag on the Si site", "r²SCAN": 21.6, "PBEsol": 21.5, "RPBE": 21.4, "LAK": 21.7}, {"member": "TiSi2: Ag on the Ti site", "r²SCAN": 41.3, "PBEsol": 41.7, "RPBE": 40.9, "LAK": 40.8}, {"member": "Al: Ag on the Al site", "r²SCAN": 1.3, "PBEsol": 1.14, "RPBE": 1.07, "LAK": 1.26}, {"member": "Co: Ag on the Co site"}, {"member": "Nb: Ag on the Nb site", "r²SCAN": 3.45, "PBEsol": 3.37, "RPBE": 3.47, "LAK": 3.66}, {"member": "W: Ag on the W site", "note": "Spin–orbit coupling, which these values lack, raises the small cell's by 15%.", "r²SCAN": 8.82, "PBEsol": 7.79, "RPBE": 8.47, "LAK": 15.4}, {"member": "Au: Ag on the Au site", "note": "Spin–orbit coupling, which these values lack, raises the small cell's by 22%.", "r²SCAN": 0.269, "PBEsol": 0.22, "RPBE": 0.253, "LAK": 0.347}, {"member": "Ni: Ag on the Ni site"}, {"member": "Pd: Ag on the Pd site"}, {"member": "Pt: Ag on the Pt site"}, {"member": "V: Ag on the V site"}]}]}